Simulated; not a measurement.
{"formula": "C12H13NO3S", "space_group": "P2_1", "property": "electric field gradients and quadrupole couplings", "method": {"name": "r²SCAN+rVV10", "program": "dft", "known_error": "In our tests on 74 crystals, 83 quadrupole couplings of various elements lay typically 10% from the measured ones, and within 25% four times in five, though small ones can be far off."}, "notes": ["The gradients are for atoms at rest. Vzz is the tensor's principal value of largest size. A coupling is the size of eQVzz/h, for the isotope's tabulated quadrupole moment Q (Stone, IAEA, INDC(NDS)-0833, 2021). A site's number counts its element's sites in the structure's order.", "Our tests had no ²H, and no ¹⁴N in a molecule. Where water or a CH₃, NH₃ or NH₄ group turns, a measured coupling is an average, and can be far smaller.", "The remaining notes are on the crystal's structure and ground state.", "In a crystal of molecules, the gap in r²SCAN+rVV10 was typically 35 to 45% narrower than by G₀W₀ in our tests."], "caution": "Some of these results are doubtful; see the notes after them.", "values": {"sites": {"C1": {"Vzz_1e21_V_per_m2": 3.17, "asymmetry": 0.17}, "C2": {"Vzz_1e21_V_per_m2": 2.84, "asymmetry": 0.15}, "C3": {"Vzz_1e21_V_per_m2": 2.53, "asymmetry": 0.23}, "C4": {"Vzz_1e21_V_per_m2": -2.51, "asymmetry": 0.21}, "C5": {"Vzz_1e21_V_per_m2": -2.67, "asymmetry": 0.58}, "C6": {"Vzz_1e21_V_per_m2": 2.99, "asymmetry": 0.04}, "C7": {"Vzz_1e21_V_per_m2": 3.91, "asymmetry": 0.54}, "C8": {"Vzz_1e21_V_per_m2": 3.18, "asymmetry": 0.29}, "C9": {"Vzz_1e21_V_per_m2": 2.88, "asymmetry": 0.71}, "C10": {"Vzz_1e21_V_per_m2": 3.98, "asymmetry": 0.35}, "C11": {"Vzz_1e21_V_per_m2": 0.67, "asymmetry": 0.24}, "C12": {"Vzz_1e21_V_per_m2": 0.85, "asymmetry": 0.07}, "H1": {"Vzz_1e21_V_per_m2": 2.83, "asymmetry": 0.05, "isotope": "2H", "quadrupole_coupling_size_MHz": 0.196, "highest_NQR_line_MHz": 0.149}, "H2": {"Vzz_1e21_V_per_m2": 2.89, "asymmetry": 0.19, "isotope": "2H", "quadrupole_coupling_size_MHz": 0.2, "highest_NQR_line_MHz": 0.16}, "H3": {"Vzz_1e21_V_per_m2": 2.9, "asymmetry": 0.06, "isotope": "2H", "quadrupole_coupling_size_MHz": 0.201, "highest_NQR_line_MHz": 0.154}, "H4": {"Vzz_1e21_V_per_m2": 2.86, "asymmetry": 0.07, "isotope": "2H", "quadrupole_coupling_size_MHz": 0.197, "highest_NQR_line_MHz": 0.151}, "H5": {"Vzz_1e21_V_per_m2": 2.58, "asymmetry": 0.02, "isotope": "2H", "quadrupole_coupling_size_MHz": 0.179, "highest_NQR_line_MHz": 0.135}, "H6": {"Vzz_1e21_V_per_m2": 2.82, "asymmetry": 0.06, "isotope": "2H", "quadrupole_coupling_size_MHz": 0.195, "highest_NQR_line_MHz": 0.149}, "H7": {"Vzz_1e21_V_per_m2": 2.81, "asymmetry": 0.03, "isotope": "2H", "quadrupole_coupling_size_MHz": 0.194, "highest_NQR_line_MHz": 0.147}, "H8": {"Vzz_1e21_V_per_m2": 2.81, "asymmetry": 0.04, "isotope": "2H", "quadrupole_coupling_size_MHz": 0.194, "highest_NQR_line_MHz": 0.147}, "H9": {"Vzz_1e21_V_per_m2": 2.78, "asymmetry": 0.04, "isotope": "2H", "quadrupole_coupling_size_MHz": 0.192, "highest_NQR_line_MHz": 0.146}, "H10": {"Vzz_1e21_V_per_m2": 2.85, "asymmetry": 0.04, "isotope": "2H", "quadrupole_coupling_size_MHz": 0.197, "highest_NQR_line_MHz": 0.15}, "H11": {"Vzz_1e21_V_per_m2": 2.74, "asymmetry": 0.03, "isotope": "2H", "quadrupole_coupling_size_MHz": 0.189, "highest_NQR_line_MHz": 0.143}, "H12": {"Vzz_1e21_V_per_m2": 2.55, "asymmetry": 0.06, "isotope": "2H", "quadrupole_coupling_size_MHz": 0.176, "highest_NQR_line_MHz": 0.135}, "H13": {"Vzz_1e21_V_per_m2": 2.8, "asymmetry": 0.02, "isotope": "2H", "quadrupole_coupling_size_MHz": 0.194, "highest_NQR_line_MHz": 0.146}, "O1": {"Vzz_1e21_V_per_m2": -11.9, "asymmetry": 0.76, "isotope": "17O", "quadrupole_coupling_size_MHz": 7.38, "highest_NQR_line_MHz": 2.03}, "O2": {"Vzz_1e21_V_per_m2": -14.7, "asymmetry": 0.1, "isotope": "17O", "quadrupole_coupling_size_MHz": 9.12, "highest_NQR_line_MHz": 2.73}, "O3": {"Vzz_1e21_V_per_m2": 16.4, "asymmetry": 0.76, "isotope": "17O", "quadrupole_coupling_size_MHz": 10.1, "highest_NQR_line_MHz": 2.79}, "N": {"Vzz_1e21_V_per_m2": -8.3, "asymmetry": 0.34, "Vzz_axis": "at 85° to the line to its nearest atom, an H", "isotope": "14N", "quadrupole_coupling_size_MHz": 4.1, "highest_NQR_line_MHz": 3.42}, "S": {"Vzz_1e21_V_per_m2": 18.0, "asymmetry": 0.97, "isotope": "33S", "quadrupole_coupling_size_MHz": 30.3, "highest_NQR_line_MHz": 17.3}}}, "structure": {"cell": {"a": 5.144, "b": 5.63, "c": 20.385, "beta": 93.77}, "sites": [["C", "2a", 0.0386, 0.0097, 0.3067], ["C", "2a", 0.0855, 0.2947, 0.395], ["C", "2a", 0.0957, 0.6683, 0.571], ["C", "2a", 0.154, 0.214, 0.334], ["C", "2a", 0.1546, 0.7784, 0.0857], ["C", "2a", 0.1423, 0.3861, 0.6593], ["C", "2a", 0.2026, 0.5, 0.2282], ["C", "2a", 0.2121, 0.4628, 0.5976], ["C", "2a", 0.3308, 0.4082, 0.1152], ["C", "2a", 0.3632, 0.5886, 0.1733], ["C", "2a", 0.4103, 0.3256, 0.5624], ["C", "2a", 0.4156, 0.8037, 0.9049], ["H", "2a", 0.0898, 0.95, 0.2587], ["H", "2a", 0.1187, 0.4956, 0.0216], ["H", "2a", 0.1728, 0.4556, 0.4157], ["H", "2a", 0.1463, 0.7312, 0.5231], ["H", "2a", 0.1992, 0.2644, 0.1272], ["H", "2a", 0.2289, 0.226, 0.6807], ["H", "2a", 0.3227, 0.6993, 0.8648], ["H", "2a", 0.2818, 0.9433, 0.9183], ["H", "2a", 0.3636, 0.1362, 0.5619], ["H", "2a", 0.4211, 0.3854, 0.5118], ["H", "2a", 0.3963, 0.8454, 0.4124], ["H", "2a", 0.4329, 0.1149, 0.8101], ["H", "2a", 0.4524, 0.6859, 0.947], ["O", "2a", 0.0418, 0.9419, 0.0567], ["O", "2a", 0.0321, 0.0137, 0.7743], ["O", "2a", 0.2571, 0.8088, 0.1488], ["N", "2a", 0.2027, 0.5586, 0.0652], ["S", "2a", 0.3979, 0.3582, 0.2915]], "relaxed_in": "r²SCAN+rVV10", "starting_structure": "a measured one from the Crystallography Open Database"}, "ground_state": {"method": "r²SCAN+rVV10", "program": "dft", "energy_above_hull_meV_per_atom": 178, "magnetic_order": "none"}, "notes_on_the_results": {"notes": ["By Löwdin's projections, N's p orbital along the axis of Vzz holds 1.63 electrons, and the two across it 1.24 each on average. These counts move charge from anions to cations, so they compare only between sites with like neighbours, and to about 0.03 electron. In our tests such counts followed large changes of a gradient, but not always those of about 10%.", "Where the asymmetry is near 1, Vzz's sign and axis say little."]}, "run_times": {"this_property": ["r²SCAN+rVV10 single point with electric field gradients (60 atoms, 84 k-points): 23 s on 16 vCPUs (Intel Xeon).", "r²SCAN+rVV10 single point (60 atoms, 84 k-points): 51 s on 16 vCPUs (Intel Xeon).", "Together these used 20 vCPU-minutes."]}}